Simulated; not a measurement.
{"formula": "LiCeSn", "space_group": "P6_3mc", "property": "a calculation that gave no result", "of": {"calculation": "small strains"}, "method": {"name": "small strains, for the crystal as relaxed in r²SCAN", "program": "The DFT code for the ground state"}, "notes": ["The remaining notes are on the crystal's structure and ground state.", "r²SCAN leaves the 4f electron of trivalent Ce at the Fermi level, which can make an insulator a metal. A partly filled 4f shell has several states in r²SCAN, and a calculation can end in one that is up to 0.1 eV per atom above the lowest.", "r²SCAN can give a metal moments that are too large, or that the real one lacks, and can choose the wrong order."], "caution": "The crystal's structure or ground state is in some doubt; see the notes after the results.", "structure": {"cell": {"a": 9.588, "c": 7.892}, "sites": [["Li", "2b", "1/3", "2/3", 0], ["Li", "6c", 0.1669, 0.8331, 0.3728], ["Ce", "2a", 0, 0, 0.1667], ["Ce", "6c", 0.4876, 0.5124, 0.6705], ["Sn", "2b", "1/3", "2/3", 0.3991], ["Sn", "6c", 0.1667, 0.8333, 0.9404]], "relaxed_in": "r²SCAN", "starting_structure": "a calculated one from the Materials Project"}, "ground_state": {"method": "r²SCAN", "program": "dft", "energy_above_hull_meV_per_atom": 0, "magnetic_order": "ferrimagnetic", "kind_of_order_is_decided_in_this_method": false}, "notes_on_the_results": {"notes": ["A strained cell's electrons did not reach self-consistency.", "The remaining notes are on the crystal's structure and ground state.", "The magnetic order is undecided, since the lowest states are too close to rank with confidence.", "A further run with spin–orbit coupling ended with markedly other moments than the ground state's, which may or may not be the coupling's doing."]}, "run_times": {"this_calculation": ["r²SCAN relaxation in a fixed cell for the elastic constants, with its SCF unconverged, 7 runs (24 atoms, 150 k-points, spin-polarised): 31 to 53 min each on 16 vCPUs (AMD EPYC), summing to 4.8 h."]}}